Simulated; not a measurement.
{"formula": "Na3TcF8", "space_group": "Pm-3m", "property": "magnetic ground state among collinear orders", "method": {"name": "r²SCAN", "program": "dft", "known_error": "On insulators without a U in our tests, it told rightly whether a magnet has a net moment or is an antiferromagnet in 124 of 135, missed measured ordered moments by 0.4 μB on average, and gave an order to 9 of 22 that really have none. Its competing phases and elements may have used any of our builds. Put on one zero, their energies agreed within 0.13 meV per atom in nine of ten, but about one magnetic run in fifty ended in another state."}, "notes": ["The moments are spins alone, and a site's is that within a sphere whose radius is about 0.4 of its atom's shortest bond. That holds only a third to three quarters of a 4d or 5d ion's spin."], "caution": "Some of these results are doubtful; see the notes after them.", "structure": {"cell": {"a": 5.207}, "sites": [["Na", "3c", 0, 0.5, 0.5], ["Tc", "1a", 0, 0, 0], ["F", "8g", 0.2225, 0.2225, 0.2225]], "relaxed_in": "r²SCAN", "starting_structure": "a calculated one from the Alexandria database"}, "values": {"magnetic_order": "antiferromagnetic", "kind_of_order_is_decided_in_this_method": true, "net_moment_μB_per_formula_unit": 0.0, "site_moments_μB": {"Tc": [1.28, -1.28]}, "list_of_orders": [{"order": "the ground state's order (spins opposed in all of the Tc–Tc pairs at 5.21 Å)", "energy_meV_per_magnetic_atom": -2.7}, {"order": "spins opposed in 2/3 of the Tc–Tc pairs at 5.21 Å", "energy_meV_per_magnetic_atom": -1.8}, {"order": "spins opposed in 1/3 of the Tc–Tc pairs at 5.21 Å", "energy_meV_per_magnetic_atom": -0.9}, {"order": "parallel spins", "energy_meV_per_magnetic_atom": 0}]}, "ground_state": {"method": "r²SCAN", "program": "dft", "energy_above_hull_meV_per_atom": 19}, "notes_on_the_results": {"notes": ["By their coarse meshes of k-points, the list's energies can be several meV off.", "Spins are opposed in all of the Tc–Tc pairs at 5.21 Å and in none at 7.36 Å. The spins form alternating (111) layers, 3.0 Å apart.", "This is the lowest state found from five collinear starts. The list's distances and energies, per Tc, are from rougher runs with fewer k-points, on the structure relaxed from parallel spins. With the full k-points, and relaxed only where that promised a gain, this state lies 2.7 meV per Tc below parallel spins. Relaxing this order promised next to no gain, so its structure is the one to which the parallel start relaxed. The list leaves out the state without moments, which lies at +1203.", "Without a U, the gap in r²SCAN of a compound with moments on an open d shell can be several times too narrow."]}}